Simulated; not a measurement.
{"formula": "Sc6AuAl3", "space_group": "P2_1/m", "property": "Bader charges", "method": {"name": "r²SCAN, with Bader's analysis of the density", "program": "our DFT code", "known_error": "In our tests on over 100 crystals, our DFT code's and VASP's mean charges of an element differed by 0.01 e in the median, and by about 0.3 e at most, in perchlorates, where our DFT code's match a calculation with all the electrons."}, "notes": ["Sites are numbered by element in the order of the structure's list, and are given only where an element's atoms differ by 0.05 e or more.", "A Bader charge is not an oxidation state: in a salt it's usually smaller, and in an alloy it also counts how the atoms share the space.", "Our own script averages the atoms' charges, and gives any maximum of the density on a bond between two like atoms of a non-metal or metalloid to those atoms.", "Electrons between the atoms, as in an electride, count as an atom's unless the density has a maximum there.", "The values leave out spin–orbit coupling."], "caution": "The crystal's structure or ground state is in some doubt; see the notes after the results.", "values": {"mean_charges_e": {"Sc": 1.29, "Au": -2.58, "Al": -1.72}, "charges_of_unlike_sites_e": {"Sc1": 1.25, "Sc2": 1.45, "Sc3": 1.13, "Sc4": 1.23, "Sc5": 1.39, "Sc6": 1.28, "Al1": -1.4, "Al2": -2.12, "Al3": -1.64}, "mean_basin_volumes_Å3": {"Sc": 13.4, "Au": 34.8, "Al": 30.2}}, "structure": {"cell": {"a": 8.33, "b": 4.831, "c": 10.767, "beta": 108.36}, "sites": [["Sc", "2e", 0.0352, 0.25, 0.4184], ["Sc", "2e", 0.2673, 0.25, 0.002], ["Sc", "2e", 0.3565, 0.25, 0.3264], ["Sc", "2e", 0.3954, 0.25, 0.6149], ["Sc", "2e", 0.6605, 0.25, 0.1993], ["Sc", "2e", 0.843, 0.25, 0.842], ["Au", "2e", 0.5328, 0.25, 0.8735], ["Al", "2e", 0.1116, 0.25, 0.7173], ["Al", "2e", 0.7321, 0.25, 0.5365], ["Al", "2e", 0.9737, 0.25, 0.1294]], "relaxed_in": "r²SCAN", "starting_structure": "a calculated one from the Alexandria database"}, "ground_state": {"method": "r²SCAN", "program": "our DFT code", "energy_above_hull_meV_per_atom": 61, "magnetic_order": "ferromagnetic", "kind_of_order_is_decided_in_this_method": false}, "notes_on_the_results": {"notes": ["The remaining notes are on the crystal's structure and ground state.", "The magnetic order is undecided, since the lowest states are too close to rank with confidence. DFT often gives a metal weak moments that the real one lacks, so this one's may not be real."]}, "run_times": {"this_property": ["Our DFT code, r²SCAN single point with Bader charges (20 atoms, 200 k-points, spin-polarised): 4.0 min on 16 vCPUs (Intel Xeon)."]}}